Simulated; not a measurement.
{"formula": "DyAl3C3", "space_group": "P6_3/mmc", "property": "point defect", "of": {"defect": "C vacancy", "site": ["C", "4f", "1/3", "2/3", 0.0933]}, "method": {"name": "HSE06 supercell at one k-point, with the atoms held where r²SCAN left them after a search in PBEsol, and corrected for its size", "program": "VASP 6.6.1, with our DFT code for the band gap and the permittivities, and pydefect 0.10.1 for the correction", "known_error": "Seven anion vacancies' levels were 0.5 eV from measured ones on average."}, "notes": ["A shallow level's depth isn't the hybrid's own, since the model takes its mass and permittivity from the study in r²SCAN.", "The remaining notes are on the crystal's structure and ground state.", "Dy is calculated as trivalent, with its 4f electrons held in the core, so their moment and levels are left out. Its PAW file is pslibrary's, regenerated with an added f projector that was set by agreement with VASP."], "caution": "Some of these results are doubtful; see the notes after them.", "structure": {"cell": {"a": 3.419, "c": 17.266}, "sites": [["Dy", "2a", 0, 0, 0], ["Al", "2c", "1/3", "2/3", 0.25], ["Al", "4f", "1/3", "2/3", 0.6341], ["C", "2d", "1/3", "2/3", 0.75], ["C", "4f", "1/3", "2/3", 0.0933]], "relaxed_in": "r²SCAN", "starting_structure": "a calculated one from the Materials Project"}, "values": {"host_band_gap_eV": 0.48, "stable_charges": [2, 1, 0], "further_charges_may_be_stable": true, "transition_levels": [{"charges": "+2/+1", "above_valence_band_eV": 0.48, "below_conduction_band_eV": 0.0, "kind": "shallow donor"}, {"charges": "+1/0", "above_valence_band_eV": 0.48, "below_conduction_band_eV": 0.0, "kind": "shallow donor"}]}, "ground_state": {"method": "r²SCAN", "program": "our DFT code", "energy_above_hull_meV_per_atom": 0, "magnetic_order_without_4f_moments": "none"}, "notes_on_the_results": {"notes": ["By its imaginary polar vibration the perfect crystal would distort at 0 K, and these numbers are for the undistorted form.", "Charges from +4 to +2 were calculated, in a supercell of 126 atoms whose images lie 10.3 Å apart. There, at one mean-value k-point, away from Γ, VASP relaxed seven defect structures with PBEsol, and then, with r²SCAN, the best at each charge that the defect held. A relaxation stops, often at its first step in the second functional, once it is predicted to gain under 4 meV more in the first or 8 meV in the second, and that gain is counted. One that runs out of steps may have up to 50 meV left. The size correction (after Kumagai and Oba) uses a static permittivity taken as 23 to over 200 by axis. In our DFT code's perturbation theory with r²SCAN a polar vibration is imaginary, at 49i cm⁻¹, so the crystal has no static permittivity of its own, and that vibration is taken as real and very soft. Of two sites it is on the one that is lowest at a charge of +4, by 0.89 eV in PBEsol. Its other charges were started only there, and on another site its levels may differ.", "VASP then ran HSE06 on two of the defect's structures and on the perfect cell, with the atoms held. Those are the states that were stable in r²SCAN or might become so, and the hybrid hasn't tested any other charge. The valence-band top is the perfect cell's highest level, moved by r²SCAN's step from its k-point to the true top, and the gap of 0.5 eV is HSE06's by our DFT code. The 4f electrons of Dy are held in the core, so any band edge, level or trapping that they would bring is left out.", "As the Fermi level rises through the gap, the defect's charge goes from +2 to +1, then 0. (+2/+1) is shallow: no supercell had that charge, and a hydrogen-like model with a calculated band mass of 0.31 free-electron masses binds it by under 0.01 eV. (+1/0) is shallow: no supercell had that charge, and a hydrogen-like model with a calculated band mass of 0.31 free-electron masses binds it by under 0.01 eV. No negative state was found to be stable in the gap.", "Counting from the valence-band top, the study from r²SCAN's energies, in the same gap, has (+2/+1) shallow, under 0.01 eV from the conduction-band bottom by a hydrogen-like model; (+1/0) shallow, under 0.01 eV from the conduction-band bottom by a hydrogen-like model.", "At a charge of +2, its 3 nearest Al (at first 2.10 Å away) move about 0.2 Å outwards, and its 3 nearest Dy (at first 2.55 Å away) move about 0.1 Å outwards.", "No run was made at a charge of +1 and 0, so a deeper state there isn't ruled out. No run was made at a negative charge, since the search stops where PBEsol shows no level of the defect's own for more electrons, so such a state isn't ruled out.", "The remaining notes are on the crystal's structure and ground state.", "In r²SCAN, a gap as narrow as this crystal's is often half the real one, or less."]}, "run_times": {"this_property": ["Our DFT code, r²SCAN single point (14 atoms, 98 k-points): 6 s on 4 vCPUs (AMD EPYC).", "Our DFT code, HSE06 single point (14 atoms, 128 k-points): 22 s on 16 vCPUs (AMD EPYC).", "Our DFT code, r²SCAN single point with band energies (14 atoms, 162 k-points, bands at 4 k-points): 8 s on 4 vCPUs (AMD EPYC).", "Our DFT code, r²SCAN DFPT Γ-point phonons, permittivity and Born charges with their ground state (14 atoms, 162 k-points, 1,024-point k-mesh for the field's response in a reduced basis, 1,600-point k-mesh for the sum of the electric susceptibility): 2.5 min on 16 vCPUs (AMD EPYC).", "pydefect, finite-size charge corrections, 12 runs: 3 to 6 s each on 4 vCPUs, summing to 50 s.", "Its runs, timed or not, include those on the perfect crystal, and the semilocal search for the defect's structures."]}}